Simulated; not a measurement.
{"material": "amorphous Si₇₇Al₁₄Mg₉ oxide", "family": "silicate glasses and oxynitrides", "design": {"base": "Si", "second": "Al", "second_percent": 14, "third": "Mg", "third_percent": 9, "fourth": null, "fourth_percent": 0, "nitrogen": 0}, "nominal_atomic_percent": {"Al": 4.93, "Mg": 3.17, "O": 64.79, "Si": 27.11}, "method": "One cell of this glass, which learned potentials quenched from the melt and DFT then relaxed. One cell's values scatter about the glass's. Springs kept the hot anions from pairing. So fast a quench leaves more disorder than a real glass has, and the composition may really crystallise or unmix. VASP then calculated the cells in r²SCAN+rVV10 at one k-point, without spin. A cell counts as relaxed if no force is over 0.15 eV/Å. A learned potential proposes how the ions follow a strain or a field, and directions in which it slides are pinned. That can leave one cell's modulus a fifth too high. The moduli are Voigt's averages, an upper bound. Neighbours are counted within 1.32 times the cation's usual distance to its three nearest anions, and their means are over the cations. The mean bond length averages each kind of bond's median. The formation energy is from the elements' crystals and molecules, whose runs had their own cutoff and k-meshes, with no correction. The electrons' responses are plain r²SCAN's. The spectrum is of independent electrons on a finer mesh, with the empty bands raised by HSE06's shift. Tauc's line is fitted where α is 30,000 to 200,000 per cm, and no gap is given where it ends well below the cells' lowest transitions. The index is at 633 nm, from ε∞ in a finite field, with that spectrum's dispersion.", "check_against_measurements": {"summary": "Against measurements on dense films and bulk glasses of oxides and oxynitrides, this method's mean error, and its root-mean-square error in a change, were: density 1% low and 5% (45 cases); Young's modulus 18% low and 21% (29 cases); index 1% high and 3% (34 cases); dielectric constant κ 3% low and 37% (76 cases); Tauc gap 13% low and 23% (31 cases, and 1 with no value). Over amorphous materials of all sorts, they were 1% high and 2% for 50 bond lengths, and 1% high and 13% for 53 coordination numbers. No formation energy or thermal conductivity was compared.", "properties": {"density": {"bar": "met", "least_change_taken_as_resolved": "12%"}, "Young's modulus": {"bar": "missed, with an error in a change of 21% (23% among films), against a bar of 11% and 64% for predicting no change", "least_change_taken_as_resolved": "26%"}, "refractive index": {"bar": "missed, with an error in a change of 4.1% among films, against a bar of 3.5% and 19% for predicting no change", "least_change_taken_as_resolved": "7%"}, "dielectric constant κ": {"bar": "missed, with an error in a change of 37% (45% among films), against a bar of 15% and 90% for predicting no change", "least_change_taken_as_resolved": "57%"}, "Tauc gap": {"bar": "missed, with an error in a change of 23%, against a bar of 9% and 39% for predicting no change", "least_change_taken_as_resolved": "26%"}, "mean bond length": {"bar": "missed, with an error in a change of 2.7% among films, against a bar of 2% and 22% for predicting no change", "least_change_taken_as_resolved": "4%"}, "mean coordination number": {"bar": "missed, with an error in a change of 13% (15% among films), against a bar of 10% and 69% for predicting no change", "least_change_taken_as_resolved": "17%"}}}, "atoms_in_the_cell": {"Al": 4, "Mg": 3, "O": 63, "Si": 27}, "density_g_per_cm3": 2.167, "youngs_modulus_gpa": 57.671, "mean_coordination": 4.029, "mean_bond_length_angstrom": 1.678, "formation_energy_ev_per_atom": -2.912, "static_dielectric_constant": 4.315, "refractive_index": 1.46, "tauc_gap_ev": 6.661, "bulk_modulus_gpa": 34.506, "shear_modulus_gpa": 23.608, "electronic_dielectric_constant": 2.107, "hse06_gap_between_levels_at_gamma_ev": 5.534, "failures": [], "structure_from_the_learned_potential": {"cubic_cell_side_angstrom": 11.489, "positions_angstrom": {"Al": [[3.445, 6.96, 9.208], [5.839, 6.297, 7.636], [10.15, 8.27, 10.763], [6.742, 9.266, 6.478]], "Mg": [[0.239, 6.353, 8.786], [6.23, 1.555, 1.904], [0.836, 7.386, 4.861]], "O": [[0.603, 10.834, 4.74], [3.153, 8.235, 10.346], [3.677, 1.9, 8.59], [9.597, 0.398, 1.166], [0.927, 3.528, 10.155], [0.263, 3.727, 5.665], [9.734, 10.636, 3.484], [0.334, 7.37, 7.155], [6.103, 3.604, 2.02], [1.894, 0.707, 6.782], [8.992, 4.272, 6.313], [9.327, 8.675, 7.649], [0.016, 9.956, 7.272], [9.153, 7.613, 3.178], [1.533, 5.388, 0.307], [5.72, 3.439, 9.283], [0.339, 1.956, 0.671], [8.553, 8.069, 10.048], [3.649, 2.461, 6.068], [4.559, 1.597, 10.914], [10.324, 8.133, 5.373], [6.789, 4.127, 4.557], [10.079, 8.745, 0.92], [5.03, 6.34, 6.145], [8.079, 6.393, 5.259], [3.487, 3.925, 10.473], [11.08, 6.509, 1.787], [11.282, 9.078, 9.721], [3.029, 7.472, 5.236], [10.134, 2.275, 10.142], [6.944, 7.748, 7.744], [0.51, 11.211, 2.128], [6.936, 1.926, 7.499], [5.899, 11.464, 0.757], [10.666, 2.09, 7.529], [10.377, 1.605, 3.047], [7.82, 8.953, 5.185], [10.925, 4.573, 8.054], [6.708, 4.726, 7.149], [4.522, 5.237, 3.836], [2.136, 3.172, 3.955], [8.884, 0.496, 8.547], [6.916, 10.712, 7.363], [1.647, 3.122, 7.731], [4.486, 10.516, 9.951], [3.517, 8.45, 7.929], [2.676, 4.991, 5.727], [0.876, 5.696, 4.034], [2.029, 10.349, 9.032], [0.092, 8.748, 3.155], [4.924, 6.179, 9.03], [10.61, 4.304, 0.36], [11.389, 0.225, 9.26], [10.962, 6.624, 10.633], [6.565, 0.496, 9.677], [4.724, 2.529, 3.757], [5.132, 9.083, 5.928], [9.028, 6.205, 8.257], [2.08, 5.812, 9.282], [2.881, 0.643, 4.361], [8.362, 3.745, 8.806], [7.614, 0.93, 3.083], [2.637, 9.878, 5.871]], "Si": [[5.55, 3.955, 3.442], [11.418, 5.72, 0.444], [11.052, 0.981, 1.673], [4.353, 2.729, 9.817], [3.649, 8.695, 6.235], [11.341, 10.396, 3.381], [7.291, 0.476, 8.246], [9.077, 0.529, 2.779], [5.4, 0.175, 10.775], [10.231, 1.267, 8.876], [3.333, 2.206, 4.488], [7.64, 4.892, 5.641], [2.066, 4.639, 10.449], [10.432, 7.925, 2.229], [0.156, 3.317, 7.196], [9.296, 4.672, 7.867], [0.424, 10.256, 8.843], [6.889, 3.361, 8.211], [8.79, 7.799, 4.735], [3.851, 5.948, 5.161], [11.205, 2.996, 11.094], [1.441, 4.423, 4.758], [3.341, 9.528, 9.432], [1.993, 11.279, 5.429], [2.735, 2.009, 7.308], [10.759, 8.557, 6.915], [8.402, 7.694, 8.524]]}}, "structure_relaxed_by_dft": {"cubic_cell_side_angstrom": 11.427, "positions_angstrom": {"Al": [[3.431, 6.901, 9.179], [5.801, 6.27, 7.573], [10.083, 8.207, 10.701], [6.669, 9.228, 6.429]], "Mg": [[0.228, 6.403, 8.725], [6.179, 1.556, 1.934], [0.809, 7.312, 4.868]], "O": [[0.571, 10.82, 4.736], [3.152, 8.165, 10.331], [3.75, 1.891, 8.525], [9.534, 0.433, 1.181], [0.868, 3.505, 10.08], [0.288, 3.608, 5.625], [9.666, 10.587, 3.486], [0.334, 7.383, 7.062], [6.076, 3.597, 1.942], [1.921, 0.713, 6.765], [8.958, 4.246, 6.242], [9.247, 8.707, 7.586], [0.007, 9.965, 7.228], [9.072, 7.589, 3.127], [1.513, 5.337, 0.309], [5.742, 3.438, 9.291], [0.363, 1.947, 0.676], [8.489, 8.031, 9.986], [3.683, 2.445, 5.998], [4.542, 1.586, 10.892], [10.223, 8.121, 5.324], [6.733, 4.109, 4.509], [10.058, 8.732, 0.902], [5.002, 6.28, 6.081], [8.019, 6.376, 5.228], [3.449, 3.893, 10.408], [11.022, 6.48, 1.792], [11.233, 8.94, 9.608], [2.979, 7.397, 5.212], [10.021, 2.241, 10.132], [6.888, 7.724, 7.675], [0.511, 11.135, 2.119], [6.92, 1.938, 7.466], [5.89, 11.393, 0.799], [10.661, 2.066, 7.553], [10.355, 1.611, 3.066], [7.718, 8.931, 5.114], [10.911, 4.584, 7.969], [6.684, 4.708, 7.105], [4.465, 5.183, 3.774], [2.149, 3.122, 3.89], [8.842, 0.464, 8.483], [6.836, 10.667, 7.318], [1.71, 3.132, 7.705], [4.482, 10.446, 9.928], [3.479, 8.371, 7.909], [2.656, 4.918, 5.693], [0.849, 5.632, 4.01], [2.027, 10.283, 9.009], [0.087, 8.697, 3.163], [4.899, 6.114, 8.969], [10.52, 4.264, 0.405], [11.314, 0.187, 9.305], [10.872, 6.562, 10.579], [6.539, 0.504, 9.642], [4.73, 2.472, 3.668], [5.061, 9.033, 5.899], [9.026, 6.229, 8.144], [2.046, 5.785, 9.219], [2.896, 0.593, 4.34], [8.361, 3.776, 8.754], [7.575, 0.994, 3.118], [2.556, 9.786, 5.865]], "Si": [[5.52, 3.933, 3.369], [11.336, 5.673, 0.458], [11.007, 0.983, 1.681], [4.365, 2.717, 9.787], [3.587, 8.619, 6.212], [11.272, 10.34, 3.381], [7.248, 0.478, 8.203], [9.029, 0.562, 2.8], [5.391, 0.165, 10.753], [10.174, 1.235, 8.871], [3.348, 2.157, 4.426], [7.598, 4.865, 5.586], [2.024, 4.599, 10.374], [10.375, 7.898, 2.212], [0.205, 3.286, 7.18], [9.285, 4.684, 7.785], [0.425, 10.188, 8.806], [6.885, 3.369, 8.189], [8.7, 7.786, 4.678], [3.811, 5.889, 5.109], [11.109, 2.971, 11.055], [1.428, 4.349, 4.711], [3.332, 9.461, 9.419], [1.975, 11.212, 5.419], [2.786, 2.012, 7.261], [10.678, 8.574, 6.849], [8.35, 7.691, 8.452]]}}, "run_times": ["melt and quench on the learned potential PET-MAD-S 1.6 (with VASP's single points, to correct its pressure), 6 runs (97 to 102 atoms): 5,242 to 6,284 s each on 4 vCPUs (AMD EPYC).", "r²SCAN+rVV10 relaxation in VASP, 6 runs (97 to 102 atoms): 284 to 749 s each on 16 vCPUs (AMD EPYC).", "r²SCAN response to a field in VASP, 4 runs (97 to 102 atoms): 916 to 1,672 s each on 16 vCPUs (AMD EPYC).", "r²SCAN+rVV10 force constants in VASP, 4 runs (97 to 102 atoms): 480 to 883 s each on 16 vCPUs (AMD EPYC).", "r²SCAN+rVV10 elastic constants in VASP, 6 runs (97 to 102 atoms): 467 to 1,042 s each on 16 vCPUs (AMD EPYC, Intel Xeon).", "HSE06 levels in VASP, 4 runs (97 to 102 atoms): 107 to 181 s each on 16 vCPUs (AMD EPYC, Intel Xeon).", "r²SCAN optical spectrum in VASP, 4 runs (97 to 102 atoms): 346 to 721 s each on 16 vCPUs (AMD EPYC, Intel Xeon).", "r²SCAN response to a field in VASP (again, by damped steps, as the Born charges had missed their sum rule), 2 runs (99 to 102 atoms): 2,474 to 2,705 s each on 16 vCPUs (AMD EPYC)."]}